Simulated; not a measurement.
{"formula": "FeCm4OS6", "space_group": "P6_3mc", "property": "relaxed structure and formation energy", "method": {"name": "r²SCAN", "program": "dft", "known_error": "On compounds of Pa to Cm in our tests, with or without rVV10, it missed over 50 measured formation enthalpies by 0.07 to 0.08 eV per atom and 147 volumes by 2.2% on average."}, "notes": ["DFT took every step of the relaxation. No distortion of lower symmetry was looked for, except any that an order of spins or orbitals brings, so the crystal may be unstable against one.", "The values with spin–orbit coupling rest on a further run, with no atom moved and the spins started along c. All the others leave it out. With Pa to Cm we haven't tested the coupling's effect on the formation energy against measurement, and it can differ much between functionals and between programs.", "The hull is built from a list of measured and predicted phases of these elements, in the same method. Most of those were relaxed by a learned potential and then loosely by DFT, which in a few left the potential's cell as it was.", "In our tests the cohesive energies of 22 transition metals missed by 0.4 eV per atom on average, and a compound carries its elements' errors in proportion.", "In our tests the cohesive energies of Th to Cm missed by up to 1 eV per atom.", "The density takes Cm's mass number as 247.", "A label such as Cm1 counts that element's sites, in the structure's order.", "Our list of phases has no other structure of this formula, so none was compared.", "Nearly all the compounds of Cm from which the hull is built are copies of like elements' compounds, so a missing competing phase is likelier than usual.", "Curium has no stable isotope, so this crystal is radioactive.", "r²SCAN can choose the wrong magnetic order, or give one to a crystal that really has none."], "caution": "Some of these results are doubtful; see the notes after them.", "structure": {"cell": {"a": 9.222, "c": 6.637}, "sites": [["Fe", "2a", 0, 0, 0], ["Cm", "2b", "1/3", "2/3", 0.2019], ["Cm", "6c", 0.1974, 0.8026, 0.6727], ["O", "2b", "1/3", "2/3", 0.5488], ["S", "6c", 0.1227, 0.8773, 0.2768], ["S", "6c", 0.4683, 0.5317, 0.9512]], "relaxed_in": "r²SCAN", "before_relaxation": {"source": "a guess, made by putting other elements into another crystal's structure, with its cell estimated from like compounds, by learned potentials and a fit to DFT's volumes", "space_group": "P6_3mc", "cell": {"a": 9.201, "c": 6.632}, "sites": [["Fe", "2a", 0, 0, 0], ["Cm", "2b", "1/3", "2/3", 0.194], ["Cm", "6c", 0.1972, 0.8028, 0.6696], ["O", "2b", "1/3", "2/3", 0.5429], ["S", "6c", 0.1229, 0.8771, 0.2668], ["S", "6c", 0.4686, 0.5314, 0.9449]]}}, "values": {"formation_energy_eV_per_atom": -2.148, "energy_above_hull_meV_per_atom": 40, "cohesive_energy_eV_per_atom": 5.51, "band_gap_eV": 0.7, "gap_is_direct": false, "least_direct_gap_eV": 0.76, "density_g_per_cm3": 8.51, "volume_Å3_per_atom": 20.37, "magnetic_order": "ferrimagnetic", "kind_of_order_is_decided_in_this_method": true, "net_moment_μB_per_formula_unit": 3.0, "formation_energy_with_spin_orbit_eV_per_atom": -2.127, "band_gap_with_spin_orbit_eV": 0.7, "dimensions_of_bonding": 3, "is_polar": true, "nearest_neighbours_Å": {"Cm–O": 2.3, "Fe–S": 2.46, "Cm–S": 2.72}, "neighbours": {"Fe": "6 S (3 at 2.46 and 3 at 2.69 Å) [FeS₆ octahedron, angles 78 to 97°]", "Cm1": "1 O at 2.30 Å and 6 S (3 at 2.72 and 3 at 3.40 Å) [3 more S at 3.57 Å]", "Cm2": "1 O at 2.32 Å and 7 S at 2.84 to 3.17 Å", "O": "4 Cm (1 at 2.30 and 3 at 2.32 Å)", "S1": "2 Fe at 2.46 and 2.69 Å and 4 Cm (2 at 2.84, 1 at 2.89 and 1 at 3.40 Å)", "S2": "5 Cm (1 at 2.72, 2 at 2.85 and 2 at 3.17 Å)"}, "shortest_distances_of_other_pairs_Å": {"Fe–Fe": 3.32, "Fe–Cm": 3.35, "Cm–Cm": 3.76}, "lowest_mixture_of_other_formulas": [{"formula": "Cm2S3", "space_group": "Pnma", "share_of_atoms": 0.625, "formation_energy_eV_per_atom": -2.266, "structure_is_by_analogy": true}, {"formula": "Cm2O2S", "space_group": "P-3m1", "share_of_atoms": 0.208, "formation_energy_eV_per_atom": -3.264, "structure_is_by_analogy": true}, {"formula": "FeS", "space_group": "P4/nmm", "share_of_atoms": 0.167, "formation_energy_eV_per_atom": -0.55, "structure_is_from": "the Materials Project"}], "energy_above_that_mixture_meV_per_atom": 40}, "notes_on_the_results": {"notes": ["Through its 6 S, Fe shares faces with 2 Fe and 3 Cm, edges with 3 Cm, and corners with 9 Cm. Through its 1 O and 6 S, Cm1 shares edges with 12 Cm, and corners with 6 Fe. Through its 1 O and 7 S, Cm2 shares faces with 1 Fe and 2 Cm, edges with 1 Fe and 8 Cm, and corners with 1 Fe and 6 Cm.", "The formation energy is relative to ferromagnetic bcc Fe, antiferromagnetic distorted double hcp Cm, O₂ molecules and orthorhombic S₈.", "The relaxed crystal is itself among the listed phases, one built by analogy with a form of Nd₄FeOS₆.", "In its magnetic order, a distortion strains the crystal by up to 0.7% and shifts atoms by up to 0.08 Å, which is averaged out in the structure that is given. Before that averaging, half of Fe has 6 S at 2.44 to 2.73 Å and half has 6 S at 2.43 to 2.80 Å.", "The band gap is indirect, from L to M. Both edges of the gap belong to the majority spin. The least direct gap within one spin lies at a point near k = (0.37, 0.27, 0). Here k is in the reciprocal axes of the conventional cell.", "Without a U, the gap in r²SCAN of a compound with moments on an open d shell can be several times too narrow."]}, "run_times": {"relaxation_and_ground_state": ["r²SCAN single point (24 atoms, 36 k-points, spin-polarised): 3.9 min on 4 vCPUs (Intel Xeon).", "r²SCAN single point, 91 runs (spin-polarised): from 35 s (24 atoms, 150 k-points, light settings) to 22 min (48 atoms, 108 k-points, light settings) on 16 vCPUs, summing to 7.8 h.", "r²SCAN single point (48 atoms, 108 k-points, spin-polarised, light settings): 23 min on 32 vCPUs (Intel Xeon).", "r²SCAN relaxation, 6 runs (spin-polarised): from 2.5 min (24 atoms, 96 k-points, 2 steps) to 85 min (48 atoms, 24 k-points, 19 steps) on 16 vCPUs, summing to 2.4 h.", "r²SCAN single point with band energies, 3 runs (24 atoms, spin-polarised): from 2.1 min (96 k-points, bands at 34 k-points) to 9.7 min (96 k-points, bands at 90 k-points) on 16 vCPUs, summing to 14 min.", "r²SCAN+SOC single point with band energies (24 atoms, 24 k-points, bands at 17 k-points): 9.0 min on 16 vCPUs (AMD EPYC).", "Together these used 182 vCPU-hours."]}}